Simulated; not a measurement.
{"material": "amorphous SiO₂/largely crystalline HfO₂ with an oxide layer of 75% Ga and 25% Tl", "family": "dipole layers between amorphous silica and largely crystalline hafnia", "design": {"dopant": "Tl", "codopant": "Ga", "share": 75}, "added_cations_1e14_per_cm2": {"Ga": 5.44, "Tl": 1.81}, "method": "Learned potentials made this structure. NEP89 quenched the two films, and PET-MAD relaxed them, and then, with every mass set to 25 u, melted the middle of the stack at 5000 K, held it at 3200 K for 4.5 ps, cooled it to 1400 K in 9 ps and then to 100 K, and relaxed it. r²SCAN at 500 eV (PAW, Γ point, dipole correction) then relaxed it for up to 12 steps, towards 0.12 eV/Å. Atoms tagged 0 stayed where the potentials put them, and those tagged 2 moved as one body. The undoped stacks' and crystalline oxides' values were calculated beforehand in the DFT code, with the same PAW files. A threshold shift is the vacuum step of a blank, which is the same stack with a layer of HfO₂, less this stack's.", "check_against_measurements": "This method missed its check: for six elements, differences between mean shifts were 0.32 V off, where 0.25 was allowed and predicting no change gives 0.44. That supports a large change's direction, and not its size. The other quantities are unchecked. No measured shift was compared for Ga. No measured shift was compared for Tl.", "limits": "There is no silicon channel, gate metal or fixed charge, and the layer was put at the interface by hand. The potentials have no explicit long-range electrostatics. PET-MAD's energies favour large dipoles more than r²SCAN's do, so it probably exaggerates differences between layers. The slab's free faces can set its gap. The melt's height is fixed by an assumed volume for each oxide, which the added thickness mostly repeats.", "note": "This is one small glass. Its step scatters from glass to glass by 0.6 to 1.2 V, depending on the layer, so only the mean of many is a prediction. A state's shares are as the DFT code divides it among the atoms, and another division would give other shares.", "zero_of_the_shifts": "The blank only adds HfO₂ to HfO₂, which should shift nothing, yet its vacuum step lies 0.26 ± 0.05 V from that of the stack with no layer, for an unknown cause. So the zero of these shifts is unsure by about that much, and those from the blank were mostly more negative than the measured ones.", "threshold_shift_of_all_cells_V": {"mean": -0.435, "standard_error": 0.077, "cells": 125, "mean_from_the_stack_with_no_layer": -0.174}, "r2SCAN": {"vacuum_step_hafnia_less_silica_eV": -1.335, "slab_gap_eV": 3.96, "highest_filled_state_shares": {"Si": 0.0, "O": 0.58, "Hf": 0.03, "Tl": 0.37, "Ga": 0.01}, "lowest_empty_state_shares": {"Si": 0.02, "O": 0.52, "Hf": 0.07, "Tl": 0.14, "Ga": 0.25}, "threshold_shift_V": -0.757, "largest_force_left_eV_per_angstrom": 0.096, "dopants": {"Ga": {"effective_coordination_number": 3.9, "oxygen_bond_angstrom": 1.833, "share_of_its_oxygens_on_Si": 0.17, "share_of_its_oxygens_on_Hf": 0.78}, "Tl": {"effective_coordination_number": 5.83, "oxygen_bond_angstrom": 2.799, "share_of_its_oxygens_on_Si": 0.42, "share_of_its_oxygens_on_Hf": 0.75}}, "Si_O_Si_bridges": 45, "oxygens_on_one_Si": 6, "O_O_bonds": 0}, "structure_from_the_learned_potentials": {"cell_angstrom": [10.5, 10.5, 29.0], "elements": "Si O Si Si Si O O O O Si O O Si O O O O O Si O O Si O O Si Si O Si O Si O O O O Si O O Si O Si O O O Si Si O Si Si Si O Si O O O Si O O O O O O O O Si O O O O O Si O O O Hf Hf Hf Hf Hf Hf O Hf O Hf O O O O O Hf Hf O O O O Hf O O O Hf O O O O O Hf O O O O Hf Hf Hf Hf O O O O O O O O Hf O Hf O O O Hf O O O O Hf O O O O Hf O Hf O O Hf O Tl O Ga Ga O O O Ga O O O Tl Ga O O O Ga Ga", "tags": "111101100011101111100011001001100010010001111001001111000110010000110111121221211111212122211222211112121211212212112211112112211122112222221222111111111111111111", "positions_angstrom": [[8.044, 8.71, 11.587], [8.606, 10.152, 12.03], [5.845, 7.278, 13.0], [2.28, 7.267, 9.66], [8.864, 7.868, 6.516], [10.155, 1.95, 11.94], [1.582, 6.045, 10.499], [5.533, 2.681, 6.853], [7.373, 4.471, 6.213], [2.384, 2.802, 9.069], [3.311, 9.197, 13.187], [9.27, 3.994, 10.489], [4.932, 4.78, 11.905], [10.433, 10.126, 8.744], [4.319, 10.014, 10.682], [8.714, 1.216, 9.931], [9.19, 7.826, 10.761], [3.304, 1.753, 9.87], [8.058, 7.49, 9.572], [9.747, 3.645, 5.564], [7.304, 3.575, 8.657], [9.928, 2.061, 5.944], [5.98, 5.678, 12.759], [0.97, 5.152, 15.323], [4.35, 5.27, 8.973], [6.373, 3.944, 7.364], [2.451, 8.378, 10.809], [0.784, 9.171, 7.732], [3.167, 4.187, 8.854], [1.828, 5.53, 12.029], [0.834, 4.256, 12.212], [6.188, 0.344, 5.834], [8.029, 0.079, 7.68], [1.421, 7.861, 8.417], [0.083, 3.305, 11.141], [2.064, 2.247, 7.605], [4.922, 0.519, 8.187], [5.989, 1.909, 12.138], [10.311, 8.581, 6.595], [8.949, 4.845, 6.346], [3.718, 6.763, 9.052], [1.549, 6.59, 13.212], [5.155, 7.495, 14.444], [8.486, 4.552, 9.205], [4.601, 0.792, 9.768], [1.906, 10.106, 7.049], [2.13, 1.106, 6.472], [8.767, 1.193, 11.551], [5.07, 1.144, 6.687], [5.334, 5.141, 7.704], [3.728, 8.884, 11.657], [4.854, 7.727, 11.798], [5.801, 1.522, 10.57], [7.754, 5.915, 9.679], [7.746, 10.481, 6.074], [3.649, 1.097, 5.888], [9.071, 6.394, 5.841], [5.172, 4.937, 10.326], [5.238, 3.304, 12.438], [9.815, 1.931, 7.573], [0.899, 1.515, 5.474], [5.419, 0.911, 13.255], [9.45, 4.824, 7.903], [9.256, 0.728, 8.512], [8.181, 7.773, 8.001], [7.981, 8.925, 5.634], [3.373, 5.075, 12.24], [7.603, 2.063, 12.259], [8.751, 1.072, 5.357], [1.077, 6.673, 14.773], [7.023, 8.571, 10.272], [1.042, 2.974, 9.905], [8.755, 1.05, 19.918], [7.056, 9.204, 23.214], [3.765, 8.783, 15.062], [8.806, 6.62, 22.115], [5.303, 1.368, 22.112], [3.584, 4.976, 19.523], [5.304, 6.618, 22.116], [5.294, 2.416, 16.106], [7.087, 4.875, 19.488], [7.427, 5.95, 17.826], [8.859, 2.385, 18.201], [0.39, 9.003, 17.575], [1.802, 10.499, 23.584], [7.143, 0.654, 17.799], [0.059, 5.212, 21.636], [3.52, 3.624, 17.936], [0.055, 9.207, 23.215], [1.804, 6.618, 22.12], [0.051, 10.461, 21.631], [0.043, 6.472, 18.006], [1.81, 6.393, 19.917], [3.552, 10.456, 21.628], [0.055, 3.955, 23.217], [7.056, 2.481, 21.825], [1.802, 2.805, 23.64], [5.385, 6.336, 19.937], [8.696, 7.435, 18.139], [5.275, 3.83, 19.702], [8.803, 6.36, 19.983], [8.806, 8.056, 23.642], [1.784, 1.082, 19.984], [5.304, 10.497, 23.585], [6.98, 10.099, 19.59], [0.056, 7.737, 21.825], [0.143, 0.02, 14.883], [6.623, 8.46, 18.099], [8.802, 10.498, 23.589], [3.509, 10.22, 19.497], [8.806, 1.369, 22.114], [3.555, 9.204, 23.213], [0.037, 10.219, 19.428], [1.804, 8.058, 23.643], [5.385, 1.096, 19.871], [0.098, 1.159, 18.034], [7.056, 10.454, 21.629], [3.554, 7.731, 21.827], [5.158, 9.1, 19.955], [1.782, 9.047, 19.661], [8.813, 9.043, 19.431], [5.199, 2.371, 18.187], [0.054, 2.489, 21.822], [1.845, 2.406, 18.372], [5.503, 9.89, 15.611], [7.055, 7.731, 21.826], [8.801, 5.247, 23.586], [1.874, 7.632, 18.188], [1.824, 3.848, 19.82], [9.052, 2.913, 16.156], [5.304, 2.805, 23.639], [3.551, 5.204, 21.633], [0.083, 5.068, 19.532], [3.195, 0.305, 15.227], [7.052, 5.205, 21.631], [3.554, 2.482, 21.825], [5.302, 5.246, 23.589], [3.553, 3.953, 23.216], [8.806, 2.806, 23.642], [1.802, 1.37, 22.111], [3.613, 8.85, 17.806], [5.305, 8.056, 23.64], [7.055, 3.953, 23.214], [1.804, 5.248, 23.596], [3.737, 4.644, 15.574], [3.625, 6.38, 18.041], [6.924, 9.675, 16.665], [0.157, 3.728, 16.05], [3.476, 1.111, 18.049], [1.634, 2.554, 16.105], [2.244, 7.504, 15.671], [4.922, 1.082, 14.988], [8.45, 8.751, 16.416], [8.89, 3.816, 19.676], [10.236, 7.499, 14.938], [7.188, 4.382, 15.492], [10.154, 9.083, 15.826], [7.035, 3.296, 18.06], [7.295, 8.022, 12.858], [0.189, 3.728, 17.949], [1.531, 0.934, 15.38], [4.99, 7.687, 18.667]]}, "structure_after_r2SCAN": {"cell_angstrom": [10.5, 10.5, 29.0], "elements": "Si O Si Si Si O O O O Si O O Si O O O O O Si O O Si O O Si Si O Si O Si O O O O Si O O Si O Si O O O Si Si O Si Si Si O Si O O O Si O O O O O O O O Si O O O O O Si O O O Hf Hf Hf Hf Hf Hf O Hf O Hf O O O O O Hf Hf O O O O Hf O O O Hf O O O O O Hf O O O O Hf Hf Hf Hf O O O O O O O O Hf O Hf O O O Hf O O O O Hf O O O O Hf O Hf O O Hf O Tl O Ga Ga O O O Ga O O O Tl Ga O O O Ga Ga", "tags": "111101100011101111100011001001100010010001111001001111000110010000110111121221211111212122211222211112121211212212112211112112211122112222221222111111111111111111", "positions_angstrom": [[8.102, 8.705, 11.595], [8.718, 10.129, 12.031], [5.818, 7.396, 13.011], [2.298, 7.296, 9.644], [8.864, 7.868, 6.516], [10.188, 1.979, 11.935], [1.588, 6.06, 10.437], [5.533, 2.681, 6.853], [7.373, 4.471, 6.213], [2.384, 2.802, 9.069], [3.253, 9.296, 13.146], [9.26, 4.011, 10.489], [4.967, 4.837, 11.875], [10.433, 10.126, 8.744], [4.369, 10.071, 10.681], [8.739, 1.212, 9.938], [9.215, 7.782, 10.771], [3.288, 1.753, 9.876], [8.075, 7.494, 9.574], [9.747, 3.645, 5.564], [7.304, 3.575, 8.657], [9.928, 2.061, 5.944], [5.916, 5.794, 12.771], [0.865, 5.414, 15.113], [4.35, 5.27, 8.973], [6.373, 3.944, 7.364], [2.477, 8.436, 10.751], [0.784, 9.171, 7.732], [3.167, 4.187, 8.854], [1.859, 5.545, 11.951], [0.825, 4.312, 12.189], [6.188, 0.344, 5.834], [8.029, 0.079, 7.68], [1.421, 7.861, 8.417], [0.083, 3.337, 11.128], [2.064, 2.247, 7.605], [4.922, 0.519, 8.187], [6.028, 1.966, 12.026], [10.311, 8.581, 6.595], [8.949, 4.845, 6.346], [3.718, 6.763, 9.052], [1.691, 6.703, 13.046], [5.143, 7.666, 14.453], [8.478, 4.563, 9.2], [4.612, 0.834, 9.751], [1.906, 10.106, 7.049], [2.13, 1.106, 6.472], [8.829, 1.174, 11.555], [5.07, 1.144, 6.687], [5.334, 5.141, 7.704], [3.712, 8.971, 11.644], [4.844, 7.821, 11.797], [5.821, 1.644, 10.452], [7.743, 5.925, 9.67], [7.746, 10.481, 6.074], [3.649, 1.097, 5.888], [9.071, 6.394, 5.841], [5.217, 4.983, 10.302], [5.4, 3.398, 12.408], [9.815, 1.931, 7.573], [0.899, 1.515, 5.474], [5.323, 0.966, 13.046], [9.45, 4.824, 7.903], [9.256, 0.728, 8.512], [8.181, 7.773, 8.001], [7.981, 8.925, 5.634], [3.376, 4.998, 12.142], [7.634, 2.01, 12.24], [8.751, 1.072, 5.357], [1.063, 6.898, 14.534], [7.08, 8.605, 10.277], [1.038, 2.999, 9.894], [8.788, 1.316, 19.57], [7.086, 9.486, 22.849], [3.765, 8.999, 15.051], [8.836, 6.902, 21.75], [5.333, 1.65, 21.747], [3.597, 5.257, 19.174], [5.334, 6.899, 21.751], [5.292, 2.675, 15.787], [7.115, 5.151, 19.131], [7.463, 6.221, 17.474], [8.853, 2.626, 17.869], [0.374, 9.255, 17.21], [1.832, 10.78, 23.218], [7.228, 0.919, 17.46], [0.089, 5.493, 21.27], [3.526, 3.907, 17.599], [0.085, 9.488, 22.85], [1.834, 6.9, 21.754], [0.081, 10.742, 21.265], [0.06, 6.726, 17.652], [1.829, 6.661, 19.549], [3.582, 10.737, 21.263], [0.085, 4.236, 22.851], [7.086, 2.763, 21.459], [1.832, 3.086, 23.275], [5.424, 6.621, 19.585], [8.728, 7.705, 17.79], [5.29, 4.118, 19.359], [8.824, 6.635, 19.625], [8.836, 8.337, 23.277], [1.806, 1.354, 19.626], [5.334, 10.778, 23.22], [7.006, 10.362, 19.239], [0.086, 8.018, 21.459], [0.087, 0.312, 14.552], [6.667, 8.733, 17.768], [8.832, 10.779, 23.224], [3.52, 10.493, 19.136], [8.836, 1.65, 21.749], [3.585, 9.486, 22.848], [0.061, 10.482, 19.068], [1.834, 8.34, 23.278], [5.426, 1.369, 19.509], [0.127, 1.407, 17.674], [7.086, 10.736, 21.264], [3.584, 8.012, 21.462], [5.151, 9.369, 19.566], [1.819, 9.322, 19.266], [8.84, 9.313, 19.085], [5.208, 2.664, 17.86], [0.084, 2.77, 21.456], [1.858, 2.684, 18.027], [5.498, 10.151, 15.401], [7.085, 8.013, 21.46], [8.831, 5.528, 23.221], [1.866, 7.878, 17.814], [1.834, 4.12, 19.472], [9.052, 3.068, 15.821], [5.334, 3.086, 23.274], [3.581, 5.485, 21.268], [0.091, 5.324, 19.177], [3.147, 0.524, 15.039], [7.082, 5.487, 21.266], [3.584, 2.763, 21.46], [5.332, 5.528, 23.224], [3.583, 4.235, 22.851], [8.836, 3.087, 23.277], [1.832, 1.652, 21.746], [3.626, 9.123, 17.352], [5.335, 8.337, 23.274], [7.085, 4.234, 22.849], [1.834, 5.529, 23.23], [3.736, 4.897, 15.26], [3.668, 6.67, 17.705], [6.99, 9.945, 16.328], [0.125, 3.923, 15.722], [3.5, 1.392, 17.713], [1.642, 2.814, 15.763], [2.162, 7.706, 15.513], [4.851, 1.293, 14.758], [8.468, 8.977, 16.044], [8.903, 4.08, 19.339], [10.259, 7.799, 14.483], [7.217, 4.558, 15.153], [10.156, 9.332, 15.446], [7.049, 3.568, 17.718], [7.301, 8.071, 12.859], [0.18, 3.97, 17.615], [1.491, 1.175, 15.085], [5.028, 7.95, 18.295]]}, "run_times": ["melt and quench of 2 cells with the learned potential PET-MAD, 64 runs (162 atoms): 3,101 to 7,456 s each on 4 vCPUs (AMD EPYC, Intel Xeon).", "r²SCAN relaxation, 126 runs (162 atoms): 112 to 1,014 s each on 16 vCPUs (AMD EPYC, Intel Xeon).", "HSE06 single point, 4 runs (162 atoms): 435 to 557 s each on 16 vCPUs (AMD EPYC)."]}